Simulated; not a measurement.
{"formula": "AgF", "space_group": "Fm-3m", "property": "a calculation that gave no result", "of": "the paramagnet's gap, local moments and mass enhancement, from its d electrons' repulsion", "method": {"name": "DFT+DMFT, starting from the crystal as relaxed in r²SCAN", "program": "Quantum ESPRESSO 7.5", "settings": {"double_counting": "following", "bands": "pbesol", "kelvin": 600, "anion_u": true}, "in_general": "Dynamical mean-field theory solves open d shells' density–density repulsion by quantum Monte Carlo, without magnetic order, spin–orbit coupling or correlations between atoms. It starts from DFT, with a fixed U lowering anions' p levels. U is from linear response (±0.5 eV), and J 70% of the atom's. Gaps are mostly within 1 eV of measurement (Fe₂O₃'s is nearly doubled), γ within about threefold. Some Mott insulators stay metallic. This calculation starts from PBEsol's bands. In our tests its gaps on r²SCAN's and PBEsol's bands differed by up to about 0.8 eV, either way. On r²SCAN's its γ was lower in 9 of 10 metals, typically by 15%, and so further below measurement in 8. On r²SCAN's bands over a third of the high-spin oxides of Mn, Fe and Co didn't settle, and so got no values. On PBEsol's, the fluoride MnF₂'s gap is 2 to 4 eV too narrow. Quantum ESPRESSO gives the bands and U. TRIQS gives the orbitals and lattice sums, and w2dynamics the Monte Carlo, which TRIQS repeats. Our own scripts run the loop, fit the self-energy, and derive gaps, masses and γ."}, "notes": ["Its times may leave out other runs that it had begun."], "structure": {"cell": {"a": 4.921}, "sites": [["Ag", "4a", 0, 0, 0], ["F", "4b", 0.5, 0.5, 0.5]], "relaxed_in": "r²SCAN", "starting_structure": "a measured one from the Crystallography Open Database"}, "notes_on_the_results": {"notes": ["In PBEsol without spin, the d shell of Ag has under 0.15 states in the nearest 1.5 eV of the filled bands or of the empty ones. That is this method's cut-off, so it finds no open shell to correlate."]}, "run_times": {"this_calculation": ["Quantum ESPRESSO, PBEsol ground state with its orbital projections (2 atoms): 5 s on 16 vCPUs (AMD EPYC)."]}}